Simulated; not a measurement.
{"formula": "AuSnSe4", "space_group": "C2/m", "property": "Mössbauer parameters", "of": {"nucleus": "197Au"}, "method": {"name": "r²SCAN+rVV10", "program": "dft", "known_error": "Those of linear gold(I) were 11 to 38% too small, and those of square-planar gold(III) up to 1.9 mm/s off, most of all where the measured one is near zero."}, "notes": ["Spin–orbit coupling is left out, which can move the gradients at and beside Au and Sn. In our tests it moved some heavy elements' by next to nothing, and Bi's in Bi₂Se₃ by over half."], "values": {"sites": {"Au": {"isomer_shift_mm_per_s": null, "quadrupole_splitting_mm_per_s": -1.19, "Vzz_1e21_V_per_m2": -11.2, "asymmetry": 0.12, "Vzz_axis": "towards a neighbouring Se"}}}, "structure": {"cell": {"a": 12.374, "b": 3.889, "c": 6.67, "beta": 121.13}, "sites": [["Au", "2a", 0, 0, 0], ["Sn", "2d", 0, 0.5, 0.5], ["Se", "4i", 0.1313, 0, 0.4369], ["Se", "4i", 0.3469, 0, 0.0217]], "relaxed_in": "r²SCAN+rVV10", "starting_structure": "a calculated one from the Alexandria database"}, "ground_state": {"method": "r²SCAN+rVV10", "program": "dft", "energy_above_hull_meV_per_atom": 69, "magnetic_order": "none"}, "notes_on_the_results": {"notes": ["The parameters are for atoms at rest. Velocities are for the γ ray of 77.3 keV. The splitting has the sign of eQVzz, for the ground level's tabulated quadrupole moment Q of +547 mb (Stone, IAEA, INDC(NDS)-0833, 2021).", "At Au the isomer shift comes out as +0.72 mm/s.", "By Löwdin's projections in the DFT code, Au's d orbitals hold 9.47 electrons, and dxy + dx²−y² − (dxz + dyz)/2 − dz² is +0.15, with z along the axis of Vzz. These counts move charge from anions to cations, so they compare only between sites with like neighbours, and to about 0.03 electron. A positive imbalance makes Vzz more positive, but uneven p orbitals, which aren't counted, often outweigh it.", "The isomer shift is against a source in Pt, from the density at the nucleus by a straight line that is fitted to the measured shifts of 12 sites. It misses those by nearly a fifth of their range, so the shift isn't given as a value."]}, "run_times": {"this_property": ["r²SCAN+rVV10 single point with electric field gradients (6 atoms, 3,072 k-points): 36 s on 16 vCPUs (Intel Xeon).", "r²SCAN+rVV10 single point with electric field gradients on a coarser k-mesh as a check (6 atoms, 1,458 k-points): 90 s on 4 vCPUs (Intel Xeon).", "r²SCAN+rVV10 single point (6 atoms, 675 k-points): 12 s on 16 vCPUs (AMD EPYC).", "Together these used 19 vCPU-minutes."]}}